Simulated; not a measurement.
{"formula": "Rb3K4LiI8", "space_group": "R-3m", "property": "orbital make-up of the electronic states", "method": {"name": "r²SCAN+rVV10, with Löwdin's projections of the states", "program": "our DFT code", "known_error": "In our tests on 61 crystals, our DFT code and VASP agreed within 0.05 eV on a centre and 1 point on a share nine times in ten, but another choice of orbitals often changes a share by 10 to 60% of itself, and typically moves a centre by 0.1 eV, or by 0.3 for an early metal's d and 0.7 for a metal's p."}, "notes": ["Our DFT code projects the states on free atoms' orbitals, made orthogonal by Löwdin's method, and our own script averages over energy, so counts and shares are approximate.", "A shell's centre is the mean energy of the middle 80% of its filled states, over all its element's atoms, and its marks are the means around their 10% and 90% points. Its count includes its share of the bonds, so a formally empty shell has one too.", "Energies are from the valence-band top, and states are counted down to −17 eV. A shell may have gaps between its marks, so its centre is a mean and needn't be a level. Weight in a distant band can pull a mark far out, and the centre too.", "The shares of the highest filled and the lowest empty state are means over any states that are degenerate with them. Those within 0.3 eV can differ, since a flatter band nearby can outweigh that state.", "These states are calculated without spin–orbit coupling, which would split I 5p and Rb 4p.", "The remaining notes are on the crystal's structure and ground state.", "The gap of a halide in r²SCAN+rVV10 is typically 25 to 35% too narrow, by our tests.", "With spin–orbit coupling a gap in r²SCAN+rVV10 is usually too narrow, so it needn't be nearer the real one than the gap without."], "caution": "Some of these results are doubtful; see the notes after them.", "values": {"filled_shells": {"Rb 4p": {"electrons_per_atom": 6.0, "centre_eV": -9.33, "lower_mark_eV": -9.5, "upper_mark_eV": -9.2}, "K 3p": {"electrons_per_atom": 6.0, "centre_eV": -12.31, "lower_mark_eV": -12.8, "upper_mark_eV": -12.1}, "I 5p": {"electrons_per_atom": 5.7, "centre_eV": -0.59, "lower_mark_eV": -1.2, "upper_mark_eV": -0.2}}, "shares_within_0.3_eV_of_the_valence_band_top_percent": {"I 5p": 99, "the rest": 1}, "shares_within_0.3_eV_of_the_conduction_band_bottom_percent": {"I 5p": 3, "the rest": 97}, "shares_of_the_highest_filled_state_percent": {"I 5p": 99, "the rest": 1}, "shares_of_the_lowest_empty_state_percent": {"the rest": 100}}, "structure": {"cell": {"a": 9.948, "c": 24.275}, "sites": [["Rb", "9d", 0.5, 0, 0.5], ["K", "3a", 0, 0, 0], ["K", "9e", 0.5, 0, 0], ["Li", "3b", 0, 0, 0.5], ["I", "6c", 0, 0, 0.2542], ["I", "18h", 0.1547, 0.8453, 0.5812]], "relaxed_in": "r²SCAN+rVV10", "starting_structure": "a calculated one from the Alexandria database"}, "ground_state": {"method": "r²SCAN+rVV10", "program": "our DFT code", "energy_above_hull_meV_per_atom": 38, "magnetic_order": "none"}, "notes_on_the_results": {"notes": ["The highest energy at which Rb 4p holds most of the states is −9.17 eV, and the next band begins 7.55 eV above that. The highest energy at which K 3p holds most of the states is −12.12 eV, and the next band begins 1.15 eV above that.", "The rest of the states lies in shells that aren't named, such as most elements' outer s, or in no orbital, as between the atoms. At the conduction-band bottom it is so large that the named shells are a poor description. Most metals' empty p shells aren't projected on, so their neighbours' counts and shares take in part of that weight.", "The remaining notes are on the crystal's structure and ground state.", "The crystal's relaxation began in space group C2/m with 16 atoms in the primitive cell, and ended within 0.03 Å of the higher symmetry of space group R-3m."]}, "run_times": {"this_property": ["Our DFT code, r²SCAN+rVV10 single point with density of states (16 atoms, 3×3×3 k-mesh, 7×7×7 k-mesh for the density of states): 99 s on 16 vCPUs (Intel Xeon)."]}}